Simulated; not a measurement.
{"formula": "Ta4CrMn3", "space_group": "P4/mmm", "property": "optical response and colour of a metal", "method": {"name": "r²SCAN", "program": "dft", "known_error": "In our tests on 21 metals, its reflectance near 633 nm missed the measured one by 4 percentage points in the median, but by 19 to 28 in copper, TiN and AuAl₂, and in an earlier test by 38 in VN."}, "notes": ["The spectrum is that of independent particles, without local fields or spin–orbit coupling. The free electrons' damping isn't calculated, but taken as 0.1 eV. The transitions between bands are smeared by 0.1 eV, and their lifetimes, which would smooth peaks and dips, are left out.", "A reflectance is a flat surface's at normal incidence, and the colour is that of its mirror reflection in daylight. They and ε are means over polarisations. The film is free-standing and has that mean ε, and the sunlight is AM1.5G. The sphere is far smaller than the wavelength, and a value for a range is a mean over photon energy.", "These are the figures of the magnetic order that is given, and can change much with that order. The plasma energy and colour can be far off if the moments are false.", "The lowest plasmon is taken as the first energy at which ε₁ rises through zero with an ε₂ under 2, or under 5 if that zero is sharp. The strongest peak of energy loss can lie far higher. Over 8 eV ε₁ often grazes zero, so the plasmon can be many eV wide, and another zero could have counted. Its energy hasn't been tested against measurement.", "The remaining notes are on the crystal's structure and ground state.", "r²SCAN puts the magnetic metals Cr, Fe and Co too low in energy beside many of their compounds, so one that has been made can seem unstable, most of all where that element is among its competing phases.", "r²SCAN can give a metal moments that are too large, or that the real one lacks, and can choose the wrong order."], "structure": {"cell": {"a": 3.054, "c": 12.26}, "sites": [["Ta", "2g", 0, 0, 0.1277], ["Ta", "2g", 0, 0, 0.376], ["Cr", "1c", 0.5, 0.5, 0], ["Mn", "1d", 0.5, 0.5, 0.5], ["Mn", "2h", 0.5, 0.5, 0.2525]], "relaxed_in": "r²SCAN", "starting_structure": "a calculated one from the Alexandria database"}, "values": {"unscreened_plasma_energy_of_free_electrons_eV": 4.46, "least_unscreened_plasma_energy_over_polarisations_eV": 3.92, "polarisation_of_plasmon_and_onset": "across c", "lowest_plasmon_eV": 22.49, "interband_onset_eV": null, "reflectance_percent": {"450 nm": 59, "550 nm": 57, "633 nm": 56, "650 nm": 56}, "permittivity_at_633_nm": {"ε1": 16, "ε2": 30}, "interband_ε2": {"0.5 eV": 14, "0.75 eV": 18, "1 eV": 23, "1.25 eV": 22, "1.5 eV": 25, "2 eV": 30, "3 eV": 28, "5 eV": 15}, "colour_CIELAB": {"L*": 80, "a*": 0, "b*": -2, "C*": 2}, "sunlight_absorbed_by_an_opaque_piece_percent": 44, "daylight_through_a_10_nm_film_percent": 13, "width_of_hyperbolic_range_eV": 0.0, "absorption_of_a_small_sphere_in_water_um2_per_um3": {"400 to 700 nm": 7.4, "700 to 1350 nm": 3.5}, "mean_interband_ε2_from_800_to_2500_nm": 21}, "ground_state": {"method": "r²SCAN", "program": "dft", "energy_above_hull_meV_per_atom": 20, "magnetic_order": "ferromagnetic"}, "notes_on_the_results": {"notes": ["The free electrons' plasma energy is 4.46 eV (4.7 across c and 3.9 along c). The plasmon is given for light polarised across c, where the crystal conducts best. That polarisation's ε₁ first rises through zero at 0.71 eV, but with an ε₂ of 20 that is too damped to count as a plasmon. The lowest zero that is sharp, or has little loss, is the plasmon at 22.49 eV.", "Up to 8 eV, the mean ε₂ of the transitions between bands has local peaks of 33 at 2.4 eV and 18 at 4.7 eV. For light polarised across c, the ε₂ of the transitions between bands is already over 1 at 0.3 eV, the lowest energy that is looked at, so no onset is given. A clear window, in which it stays under 1 just above the plasmon, is looked for only where the plasmon lies under 5 eV.", "Between 0.5 and 5 eV, a small sphere of it in water absorbs with its most prominent peak at 4.28 eV, where its cross-section for each volume is 33 μm² per μm³ and ε is −2.0 + 14i for the polarisation that absorbs most. The sphere's plasmon needs ε₁ near −3.5 and a small ε₂.", "From 4.40 eV to 4.62 eV, ε₁ is negative for one polarisation and positive for another, and that is the widest of several such stretches. But to count as hyperbolic it has to be larger in size than ε₂ in both, and no such range is 0.05 eV wide. Within that stretch it comes nearest at 4.56 eV, where ε is 0.94 + 17i across c and −0.94 + 17i along c."]}, "run_times": {"this_property": ["r²SCAN single point with independent-particle optics (8 atoms, 1,024 k-points, 134 bands, k·p interpolation between the k-points, spin-polarised): 4.5 min on 4 vCPUs (AMD EPYC)."]}}